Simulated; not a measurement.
{"film": "Rh", "face": "Rh(100)", "precursor": "Rh(CH2CHCH2)(CO)2", "co_reactants": ["NH3"], "about": "A calculated cycle of thermal atomic layer deposition (ALD), in growth on one face of the film itself, so it says nothing of nucleation on another material. Its values are calculated, and use a measurement only where they say so. The precursor and the process may never have been tried, and volatility wasn't calculated. * marks an adsorbed species, (g) a gas and (s) a solid. Formulas show which atoms are joined, and no multiple bonds.", "caveat": "In rev-vdW-DF2's tests of this slab with Cl, CO and an adatom, a finer k-mesh than the energies' moved an energy of adsorption by up to 0.01 eV (0.6%), a wider cell (where the site was the same) by 0.007 eV (0.4%), and more held layers by 0.02 eV (1.1%), where the percentages are of those energies' mean size.", "series": ["Thermal ALD on Rh(100) with NH3, in which the metal's precursor changes", "Thermal ALD on Rh(100) from Rh(CH2CHCH2)(CO)2, in which the co-reactant changes", "Thermal ALD from Rh(CH2CHCH2)(CO)2 and NH3, in which the film or its face changes"], "conditions": "Rh(CH2CHCH2)(CO)2 at 10 Pa for 2 s, then NH3 at 100 Pa for 10 s, each followed by 5 s in vacuum.", "method": {"slab": "The slab was cut from the crystal at rev-vdW-DF2's lattice (a = 3.811 Å), and is 7.6 Å thick, with its lowest 60% of atoms held. In rev-vdW-DF2 its surface energy is 14% above that of the lowest face that was tried, (111).", "dft": "Plane-wave PAW DFT in our DFT code. Each adsorbed fragment and each step was calculated alone on a slab about 11 to 14 Å wide. Learned potentials proposed poses and paths, and rev-vdW-DF2 gave the structures and the adsorbates' harmonic vibrations. r²SCAN+rVV10, optB88-vdW and RPBE are single points on those. optB88-vdW is close kin to rev-vdW-DF2, so their agreement shows little. RPBE has no dispersion, and can leave a molecule unbound on those structures, which acts as a false barrier to its landing, so its kinetics means little for bulky precursors.", "network": "The steps were listed by rule: the loss of each ligand, the scissions of small fragments, chosen transfers of H and of ligands, and the ways to volatile products. A step outside that list may be faster. A metal complex or silane that any of our cycles doses is taken only in the pose in which it lands, even where a step makes it on the face. Some have a form that is lower by 0.2 to about 2 eV, so such a step can be far too slow. A larger ligand breaks down only by the one or two routes that a rough search with the learned potential PET-MAD found easiest, and takes H in one order. That choice matters: for one Ru precursor, adding other cycles' carbon fragments cut the growth 7 to 600 times, and the precursor's own deposition thousands of times.", "rates": "Harmonic transition-state theory, on the adsorbates' own modes less a saddle's lowest, with those under 50 cm⁻¹ raised to that, and ideal gases with their full entropy. There's no tunnelling, and equivalent paths count once. Diffusion and a molecule's landing in its adsorbed state are assumed to have no barrier. An atom joins or leaves a solid, with no barrier, as a bare adatom. On a flat face a lone one usually lies well above the solid, so the last ligand may leave more easily at a real step or island. A metal atom can also do so with one of the face's O, as at a kink, and in a further run with one halogen. Either can give etching, which may or may not be real. Where DFT's layers of a compound film's own elements, or of Al or Zn, gather into islands, atoms also pass straight between those and the solids, which can speed etching as well as growth, though a step's values are a lone adatom's. Other atoms first have to leave theirs.", "simulation": "Our own mean-field rate equations, with 15 sites a nm² and nothing fitted to measurements, ran from the clean face for up to 100 cycles. Residues can go on building up for thousands, so even a growth that isn't marked as still changing may later fall, or stop. By-products never return, one with a metal, Si or B but no C or H leaves no faster than its vapour pressure in that functional allows (where it isn't also a reactant, and the calculated solids and 100 Pa of O2 can make it up; RPBE's is often many powers of ten above the others', and can give false etching), and the face keeps its structure. In a cycle, residues stay on top and block the face, and a solid that their chemical potentials favour is only noted. The precursor was also run by itself, on the steps that all its cycles on this face share, and once more with its metal's carbides, nitrides, oxides and phosphides free to grow and one atomic layer of the film within reach. Any carbon of its own can also become graphite, with no barrier, in a third such run, and in no other. In those three its own O, and its N except on a nitride, are crowded as its other fragments are. No other solid has a surface of its own, so the model can miss the growth of an oxide that ends a real window. The cycles ended sooner only where they repeated exactly, or were very slow to integrate. Any others are marked as still changing if their deposit varied by over 5% plus 0.005 atoms a nm² in the last 30, unless they swing. A swing's mean can depend on the time steps. Bare foreign adatoms that are under 1e-20 a site name no solid, unless the face also holds islands of them, or bare carbon chains.", "crowding": "A fragment's binding weakens as in DFT's layers of it, or of one with the same two or more atoms other than H, and steeply beyond the densest, which a small cell can make too sharp for a large ligand. Any other, and NH3, is raised by the layer's spreading pressure times its van der Waals footprint, and if it's volatile by at most its binding. Any attraction in DFT's layers is left out, unless single atoms gather into islands. A gas with a calculated vapour pressure counts as volatile above 1e-4 Pa, a sharp switch that can itself start or stop the growth. Only this cycle's own layers lend their curves, so another cycle on this face may crowd the same fragment differently. A molecule that may lie on top of the layer takes almost no room, so one that evaporates slowly can pile up past a layer. A metal complex's saddle is raised as its reactants are, and any other by the mean of its two sides. There are no hydrogen bonds between unlike species, so NH3 and H2O are hindered too much. In 5678 of our rev-vdW-DF2 calculations of a fragment or a saddle in a layer of another, made after this rule was chosen, the mean rise was 0.52 eV, and 0.80 eV by this rule, whose mean error was 0.50 eV (77% of the rises' mean size). 40% of those layers were of O, CO, Cl or F, and 75% on pure metals. A full layer can jam, since a step's products need their whole size in it, which can give a false lack of growth. Growth can be very sensitive to those sizes: making one residue 7% smaller cut one cycle's a hundredfold, and giving fragments that differ only in H their own sizes, in place of one, moved some onsets by over 200 K, in several functionals alike. The model also assumes that H crowds only H, that bare metal atoms crowd only each other, that a co-reactant's own O, N, halogen, Si, B, Al or Zn species crowd only each other (but for O beside a halide or oxide precursor), and that all the rest crowd each other. In DFT's layers those groups do crowd each other. The assumption stands in for a real layer's defects and for reactions on top of it, so the groups' amounts can add up to more than a real face holds. One further run has a single group. Where a layer was calculated in two cells, and its lone fragment binds more strongly in the wider one than in the narrower, that gain is left out, as is any smaller repulsion."}, "checks_against_measurements": ["This model missed our pass mark against published processes (70% of each outcome right, and temperatures within 50 K, better than guessing their median and 75% in order). So did an earlier version, whose cases guided its changes. It ran at its own doses, on flat faces, and is fitted to no case, but wasn't built blind to any. Growth counted, self-limited or not, at any temperature that the paper tried, unless one foreign solid stayed favoured. The figures are rev-vdW-DF2's. Its new cases are too few for a pass. Of 6 processes that grew the metal, it grew it in 3, but all of those are just old cases with one more dose. In 6 that grew an oxide or a nitride, it grew no metal, but nothing else either. For 7 precursors, its temperatures of decomposition were a mean 219 K from the published ones (42% of the absolute temperature; +162 K with its sign), or 120 K (23%; +40 K) if their carbon can become graphite, against 85 K for guessing their median. Many of the published ones are only upper bounds, and one is disputed. On the old cases, which are no test of the changes, it grew the metal in 19 of the 24 that did (RPBE in 4, and rev-vdW-DF2 in 2 if every adsorbate crowds every other), and wrongly in 3 of the 11 that didn't. It was off by 78 K (16%; +58 K) in 18 lowest reported temperatures of growth, against 47 K for guessing, and by 267 K (50%; +255 K) in 8 of decomposition, or 126 K (24%; +37 K) with graphite, against 86 K. Temperatures outside 50 to 650 °C count as those ends, and without graphite 9 of the 15 precursors didn't decompose below 650 °C. Most of the processes that grew the metal burn the ligands of Ru, Rh or Ir, and none confirms the model's growth from a chloride, or of a silicide or an aluminide.", "The model also missed our pass mark on published processes for Co, Cu, Ni, Pt, W and four nitrides, with no silicide or aluminide among them. They were listed beforehand, but the model was then changed after runs on closely related cycles, and a few weren't calculated. In rev-vdW-DF2 it grew the metal in 13 of 15 that did (7 if every adsorbate crowds every other, and 4 in RPBE), though two of those were only a Cu precursor's own decomposition. The count stayed at 13 until more of nitrogen's steps were added, which made it 14, but that came after these results had been seen, so the gain is no test. It grew the metal in just 2 of 12 more that had been set aside as poorer tests. It grew a conducting nitride in 2 of 10 that did, and only from 450 °C. Of 28 that gave an oxide, another nitride or nothing, it wrongly grew the conductor in 11 (4 with that crowding), and nothing in 14. With O₂ or O₃ as the only co-reactant, all 12 processes of Co, Cu, Ni and W really gave oxides, but it gave the metal in 7. It was off by a mean 122 K (23% of the absolute temperature; +89 K with its sign) in 11 lowest reported temperatures of growth, most of all on the nitrides, against 79 K for guessing their median. In 11 temperatures of decomposition, many only bounds and none on Cu or Ni, it was off by 264 K (51%; +264 K), or 135 K (26%; +84 K) with graphite, against 66 K. Those figures count as 650 °C the 2 that didn't grow below that, and the 7 that didn't decompose (1 with graphite).", "Against the tabulated enthalpies of 26 whole reactions of 12 precursors (halides, carbonyls and RuO₄), for each molecule of precursor, the mean absolute error was 1.57 eV (47% of the mean size) in rev-vdW-DF2, 1.59 (47%) in r²SCAN+rVV10, 1.94 (57%) in optB88-vdW and 1.76 (52%) in RPBE. Every one was too far uphill in every method, so the methods' spread doesn't show this error. VASP repeated three of them in all but RPBE, and was a further 0.05 to 0.36 eV uphill (2% to 13% of the error). In rev-vdW-DF2, 93 differences between them of over 0.3 eV (5.1 on average) were 15% off, and 95% had the right sign. So rev-vdW-DF2 missed our pass mark (0.5 eV and 15%). For 3 that burn two precursors' ligands, the mean absolute error was 5.53 eV (8.9% of the mean size) in rev-vdW-DF2, 4.46 (7.1%) in r²SCAN+rVV10, 5.67 (9.1%) in optB88-vdW and 4.88 (7.8%) in RPBE. So rev-vdW-DF2 missed our pass mark (the same).", "Against 15 barriers of small molecules on Ru, Rh, Ir and NiAl, derived from measurements (three are those of functionals that match molecular beams, one of them RPBE), the mean absolute error was 0.41 eV (46% of the mean size) in rev-vdW-DF2, 0.50 (55%) in r²SCAN+rVV10, 0.35 (39%) in optB88-vdW and 0.16 (18%) in RPBE. On average rev-vdW-DF2 put the 7 from the gas 0.56 eV (77%) too low, the 5 splittings on the surface 0.29 eV (31%) too low and the 3 recombinations 0.28 eV (22%) too high. In rev-vdW-DF2, 29 differences between them of over 0.2 eV (0.87 on average) were 58% off, and 86% had the right sign. So rev-vdW-DF2 missed our pass mark (0.2 eV and 25%, with differences under 50% off and 85% right in sign). RPBE met it. Trends between faces are barely tested. No measured case had a halogen, a precursor or a large ligand, or was on Mo or a silicide.", "Against 9 binding energies of H, O and small molecules on Ru, Rh and Ir, derived from measurements, the mean absolute error was 0.33 eV (29% of the mean size) in rev-vdW-DF2, 0.49 (43%) in r²SCAN+rVV10, 0.33 (29%) in optB88-vdW and 0.29 (25%) in RPBE. In rev-vdW-DF2, all of them were too strong. RPBE's error is mostly that of NH₃ and two alkanes, which it binds too weakly or not at all. In rev-vdW-DF2, 7 differences between them of over 0.2 eV (0.61 on average) were 25% off, and 100% had the right sign. So rev-vdW-DF2 missed our pass mark (0.2 eV and 25%, with differences under 50% off and 85% right in sign). Trends between faces are barely tested. No measured case had a halogen, a precursor or a large ligand, or was on Mo or a compound."], "this_network": {"fragments": 60, "steps": {"with a saddle": 97, "with no saddle on their lowest proposed path": 1}, "layers": 17}, "how_steps_are_given": "Each functional's list is the reaction energy and the barrier (electronic, in eV), and log10 of the rate constant per second at 200, 300 and 400 °C. All are for the bare face, and count from reactants that lie apart, so crowding changes them. A rate is the constant times each reactant's coverage, and a landing's is for one site at its dose's pressure. The bonds and the prefactor are rev-vdW-DF2's, and the prefactor goes with the electronic barrier at 300 °C. The lists of fastest steps rank only scissions, chosen transfers and desorption, and not additions or most other reverse steps, which may be faster.", "cycle": {"simulation": "rev-vdW-DF2's at 425 °C", "outcome": "self-limited growth, with solid C favoured", "its last cycle's balance for each Rh atom, to two figures, without traces but with side reactions, which an endless supply of gas can make huge": "Rh(CH2CHCH2)(CO)2(g) + 2600 NH3(g) → Rh(s) + 0.1 C2H2(g) + 2.8 HCN(g) + 2 CO(g) + 3900 H2(g) + 1300 N2(g)", "route": "One closed route along that cycle's net flows, for one unit of Rh. Others run beside it, so its net reaction needn't be the balance.", "net": {"reaction": "Rh(CH2CHCH2)(CO)2(g) + 3 NH3(g) → Rh(s) + 3 HCN(g) + 2 CO(g) + 11/2 H2(g)", "electronic energy, and free energy at 200, 300 and 400 °C with each gas at 1 bar, in eV": {"rev-vdW-DF2": [7.46, 2.13, 1.29, 0.44], "r²SCAN+rVV10": [8.28, 2.95, 2.11, 1.26], "optB88-vdW": [7.11, 1.78, 0.94, 0.09], "RPBE": [7.32, 1.99, 1.15, 0.3]}, "agreement": "The functionals agree on the sign at 300 °C, where they differ by up to 1.17 eV, or 85% of its mean size.", "by_other_methods": {"about": "Enthalpy at 298 K, partly from measurement. The gases and the solid's free atoms are in each method, in Gaussians, with rev-vdW-DF2's vibrations. The atoms condense by their elements' measured enthalpies of sublimation (CRC Handbook, 2000), and a compound forms from its elements in rev-vdW-DF2. It has no spin–orbit coupling, whose lowering of a heavy atom would put deposition further downhill. No rate or simulation uses it. Against the tabulated enthalpies of 12 reductions of gaseous halides and oxides by H₂, the mean absolute error was 0.46 eV (20% of the mean size) in ωB97M-V, 0.55 (23%) in ωB97M(2) and 0.35 (15%) in CCSD(T). So ωB97M-V missed our pass mark (0.5 eV and 15%). On the 26 reactions by which the slabs' methods were checked, the mean absolute error was 0.72 eV (21% of the mean size) in ωB97M-V, 0.85 (25%) in ωB97M(2) and 0.32 (9.4%) in CCSD(T). On the 3 that burn ligands, the mean absolute error was 1.68 eV (2.7% of the mean size) in ωB97M-V, 1.68 (2.7%) in ωB97M(2) and 0.32 (2.1%) in CCSD(T) (on the 1 that gave a value). No scored case had Rh or Ir.", "enthalpy_at_25_°C_eV": {"CCSD(T)": 5.27, "ωB97M-V": 5.31, "ωB97M(2)": 5.66}}}, "doses": [{"dose": "Rh(CH2CHCH2)(CO)2", "sum": "Rh(CH2CHCH2)(CO)2(g) → Rh(s) + 2 CO(g) + 5/2 H2(g) + 3 C*", "steps": [{"step": "Rh(CH2CHCH2)(CO)2(g) → Rh(CH2CHCH2)(CO)2*", "rev-vdW-DF2": [-3.73, 0.0, 3.8, 3.7, 3.7], "r²SCAN+rVV10": [-4.36, 0.0, 3.8, 3.7, 3.7], "optB88-vdW": [-3.59, 0.0, 3.8, 3.7, 3.7], "RPBE": [-1.72, 0.0, 3.8, 3.7, 3.7]}, {"step": "Rh(CH2CHCH2)(CO)2* → Rh(CH2CHCH)(CO)2* + H*", "rev-vdW-DF2": [-0.23, 0.33, 10.6, 11.0, 11.4], "r²SCAN+rVV10": [-0.26, 0.34, 10.5, 11.0, 11.3], "optB88-vdW": [-0.24, 0.37, 10.2, 10.7, 11.1], "RPBE": [-0.13, 0.38, 10.1, 10.6, 11.0], "bonds_at_the_saddle": "C–H 1.62 Å", "log10_prefactor": 14.0}, {"step": "Rh(CH2CHCH)(CO)2* → Rh(CO)2* + CH2CHCH*", "rev-vdW-DF2": [-0.27, 0.2, 11.0, 11.3, 11.6], "r²SCAN+rVV10": [-0.33, 0.19, 11.0, 11.4, 11.6], "optB88-vdW": [-0.24, 0.2, 10.9, 11.3, 11.6], "RPBE": [-0.32, 0.17, 11.2, 11.6, 11.8], "bonds_at_the_saddle": "Rh–C 2.65 Å", "log10_prefactor": 13.1}, {"step": "Rh(CO)2* → Rh(CO)* + CO*", "rev-vdW-DF2": [0.14, 0.18, 10.3, 10.6, 10.8], "r²SCAN+rVV10": [0.11, 0.11, 11.1, 11.3, 11.4], "optB88-vdW": [0.18, 0.22, 9.9, 10.2, 10.5], "RPBE": [0.23, 0.35, 8.6, 9.2, 9.6], "bonds_at_the_saddle": "Rh–O 3.03 Å", "log10_prefactor": 12.2}, {"step": "CH2CHCH* → CH2CCH* + H*", "rev-vdW-DF2": [-0.34, 0.24, 11.4, 11.7, 11.9], "r²SCAN+rVV10": [-0.38, 0.25, 11.3, 11.6, 11.8], "optB88-vdW": [-0.31, 0.29, 10.9, 11.3, 11.6], "RPBE": [-0.32, 0.26, 11.2, 11.5, 11.8], "bonds_at_the_saddle": "C–H 1.56 Å", "log10_prefactor": 13.8}, {"step": "CH2CCH* → CHCCH* + H*", "rev-vdW-DF2": [0.21, 0.82, 6.1, 7.3, 8.2], "r²SCAN+rVV10": [0.14, 0.79, 6.4, 7.6, 8.5], "optB88-vdW": [0.29, 0.93, 4.9, 6.4, 7.4], "RPBE": [0.32, 0.93, 4.9, 6.4, 7.4], "bonds_at_the_saddle": "C–H 1.43 Å", "log10_prefactor": 14.6}, {"step": "CHCCH* → CHC* + CH*", "rev-vdW-DF2": [-0.73, 0.86, 4.3, 5.8, 6.9], "r²SCAN+rVV10": [-0.85, 0.86, 4.3, 5.8, 6.9], "optB88-vdW": [-0.63, 0.95, 3.4, 5.1, 6.3], "RPBE": [-0.68, 0.93, 3.6, 5.2, 6.4], "bonds_at_the_saddle": "C–C 1.79 Å", "log10_prefactor": 13.4}, {"step": "Rh(CO)* → Rh* + CO*", "rev-vdW-DF2": [-0.11, 0.23, 10.5, 11.0, 11.3], "r²SCAN+rVV10": [-0.09, 0.24, 10.4, 10.9, 11.2], "optB88-vdW": [-0.16, 0.17, 11.1, 11.5, 11.7], "RPBE": [-0.18, 0.12, 11.7, 11.9, 12.1], "bonds_at_the_saddle": "Rh–C 2.56 Å", "log10_prefactor": 13.0}, {"step": "CHC* → C2* + H*", "rev-vdW-DF2": [0.84, 1.5, -1.5, 1.1, 2.9], "r²SCAN+rVV10": [0.73, 1.49, -1.4, 1.2, 3.0], "optB88-vdW": [0.82, 1.49, -1.4, 1.1, 3.0], "RPBE": [0.9, 1.55, -2.1, 0.6, 2.5], "bonds_at_the_saddle": "C–H 1.63 Å", "log10_prefactor": 14.3}, {"step": "C2* → 2 C*", "rev-vdW-DF2": [-1.88, 0.79, 4.3, 5.7, 6.7], "r²SCAN+rVV10": [-2.01, 0.79, 4.3, 5.7, 6.7], "optB88-vdW": [-1.68, 0.91, 3.0, 4.6, 5.8], "RPBE": [-1.75, 0.85, 3.7, 5.2, 6.3], "bonds_at_the_saddle": "C–C 1.80 Å", "log10_prefactor": 12.7}, {"step": "CO* → CO(g)", "times": "2", "rev-vdW-DF2": [2.12, 2.12, -6.1, -2.3, 0.3], "r²SCAN+rVV10": [2.33, 2.33, -8.4, -4.2, -1.3], "optB88-vdW": [2.06, 2.06, -5.5, -1.8, 0.7], "RPBE": [1.66, 1.66, -1.3, 1.7, 3.7], "log10_prefactor": 16.3}, {"step": "CH* → C* + H*", "rev-vdW-DF2": [-0.2, 0.64, 7.6, 8.6, 9.3], "r²SCAN+rVV10": [-0.31, 0.61, 8.0, 9.0, 9.6], "optB88-vdW": [-0.14, 0.74, 6.7, 7.8, 8.7], "RPBE": [-0.11, 0.73, 6.7, 7.9, 8.7], "bonds_at_the_saddle": "C–H 1.39 Å", "log10_prefactor": 14.3}, {"step": "2 H* → H2*, with no saddle by assumption", "times": "5/2", "note": "Many starts of H2* fell apart as they relaxed on the learned potential PET-MAD, so the simulation lets it split and rejoin with no saddle, beside any path that has one. DFT didn't test that.", "reaction_energy_eV": {"rev-vdW-DF2": 0.99, "r²SCAN+rVV10": 1.2, "optB88-vdW": 0.89, "RPBE": 0.8}}, {"step": "H2* → H2(g)", "times": "5/2", "rev-vdW-DF2": [0.05, 0.05, 11.3, 11.2, 11.2], "r²SCAN+rVV10": [0.08, 0.08, 11.0, 11.0, 11.0], "optB88-vdW": [0.07, 0.07, 11.1, 11.1, 11.1], "RPBE": [-0.05, 0.0, 12.4, 12.1, 11.9], "log10_prefactor": 11.7}, {"step": "Rh* → Rh(s)", "reaction_energy_eV": {"rev-vdW-DF2": -0.83, "r²SCAN+rVV10": -0.84, "optB88-vdW": -0.76, "RPBE": -0.67}}]}, {"dose": "NH3", "sum": "3 NH3(g) + 3 C* → 3 HCN(g) + 3 H2(g)", "steps": [{"step": "NH3(g) → NH3*", "times": "3", "rev-vdW-DF2": [-1.17, 0.0, 5.3, 5.2, 5.2], "r²SCAN+rVV10": [-1.29, 0.0, 5.3, 5.2, 5.2], "optB88-vdW": [-1.16, 0.0, 5.3, 5.2, 5.2], "RPBE": [-0.64, 0.0, 5.3, 5.2, 5.2]}, {"step": "NH3* → NH2* + H*", "times": "3", "rev-vdW-DF2": [-0.17, 0.98, 3.0, 4.5, 5.6], "r²SCAN+rVV10": [-0.27, 0.96, 3.2, 4.7, 5.8], "optB88-vdW": [-0.14, 1.03, 2.4, 4.1, 5.2], "RPBE": [0.01, 1.15, 1.2, 3.0, 4.3], "bonds_at_the_saddle": "N–H 1.43 Å", "log10_prefactor": 13.1}, {"step": "NH2* → NH* + H*", "times": "3", "rev-vdW-DF2": [-0.17, 1.12, 3.4, 5.1, 6.4], "r²SCAN+rVV10": [-0.25, 1.15, 3.1, 4.9, 6.1], "optB88-vdW": [-0.1, 1.18, 2.8, 4.6, 5.9], "RPBE": [-0.01, 1.22, 2.3, 4.2, 5.6], "bonds_at_the_saddle": "N–H 1.56 Å", "log10_prefactor": 15.0}, {"step": "NH* → H* + N*", "times": "3", "rev-vdW-DF2": [0.2, 1.38, 0.4, 2.7, 4.3], "r²SCAN+rVV10": [0.18, 1.46, -0.4, 2.0, 3.8], "optB88-vdW": [0.23, 1.43, -0.1, 2.3, 4.0], "RPBE": [0.2, 1.39, 0.3, 2.6, 4.3], "bonds_at_the_saddle": "N–H 1.49 Å", "log10_prefactor": 14.9}, {"step": "C* + N* → CN*", "times": "3", "rev-vdW-DF2": [0.56, 2.21, -10.8, -6.7, -3.8], "r²SCAN+rVV10": [0.61, 2.33, -12.1, -7.8, -4.7], "optB88-vdW": [0.42, 2.18, -10.5, -6.5, -3.6], "RPBE": [0.42, 2.14, -10.1, -6.1, -3.3], "bonds_at_the_saddle": "C–N 1.87 Å", "log10_prefactor": 12.7}, {"step": "CN* + H* → HCN*", "times": "3", "rev-vdW-DF2": [0.09, 0.72, 5.1, 6.4, 7.4], "r²SCAN+rVV10": [0.23, 0.79, 4.3, 5.8, 6.9], "optB88-vdW": [0.06, 0.73, 4.9, 6.3, 7.3], "RPBE": [0.06, 0.72, 5.1, 6.4, 7.4], "bonds_at_the_saddle": "C–H 1.50 Å", "log10_prefactor": 12.7}, {"step": "HCN* → HCN(g)", "times": "3", "rev-vdW-DF2": [2.2, 2.2, -6.0, -2.0, 0.8], "r²SCAN+rVV10": [2.47, 2.47, -8.9, -4.4, -1.2], "optB88-vdW": [2.07, 2.07, -4.7, -0.9, 1.7], "RPBE": [1.39, 1.39, 2.6, 5.1, 6.8], "log10_prefactor": 17.3}, {"step": "2 H* → H2*, with no saddle by assumption", "times": "3", "values": "as above"}, {"step": "H2* → H2(g)", "times": "3", "values": "as above"}]}]}, "competing_reactions": {"fastest_steps_of_each_reactant_and_ligand": {"Rh(CH2CHCH2)(CO)2*": [{"step": "Rh(CH2CHCH2)(CO)2* → Rh(CH2CHCH2)(CO)* + CO*", "rev-vdW-DF2": [-0.24, 0.15, 12.2, 12.4, 12.6], "r²SCAN+rVV10": [-0.26, 0.14, 12.2, 12.5, 12.7], "optB88-vdW": [-0.27, 0.09, 12.8, 12.9, 13.0], "RPBE": [-0.25, 0.08, 12.9, 13.0, 13.1], "bonds_at_the_saddle": "Rh–C 2.51 Å", "log10_prefactor": 13.7}, {"step": "Rh(CH2CHCH2)(CO)2* → Rh(CO)2* + CH2CHCH2*", "rev-vdW-DF2": [-0.37, 0.24, 11.5, 11.9, 12.2], "r²SCAN+rVV10": [-0.38, 0.31, 10.8, 11.3, 11.7], "optB88-vdW": [-0.44, 0.16, 12.4, 12.6, 12.8], "RPBE": [-0.48, 0.14, 12.6, 12.8, 13.0], "bonds_at_the_saddle": "Rh–C 3.06 Å", "log10_prefactor": 14.1}, {"step": "Rh(CH2CHCH2)(CO)2* → Rh(CH2CHCH)(CO)2* + H*", "values": "as above"}, {"step": "Rh(CH2CHCH2)(CO)2* → Rh(CH2CHCH2)(CO)2(g)", "rev-vdW-DF2": [3.73, 3.73, -20.9, -14.0, -9.1], "r²SCAN+rVV10": [4.36, 4.36, -27.6, -19.5, -13.9], "optB88-vdW": [3.59, 3.59, -19.4, -12.7, -8.1], "RPBE": [1.72, 1.72, 0.5, 3.7, 5.9], "log10_prefactor": 18.8}], "NH3*": [{"step": "NH3* + O* → NH2* + OH*", "rev-vdW-DF2": [-0.2, 0.51, 6.6, 7.4, 7.9], "r²SCAN+rVV10": [-0.25, 0.55, 6.3, 7.1, 7.7], "optB88-vdW": [-0.2, 0.51, 6.7, 7.4, 7.9], "RPBE": [-0.16, 0.5, 6.7, 7.5, 8.0], "bonds_at_the_saddle": "N–H 1.54 Å, H–O 1.07 Å", "log10_prefactor": 11.9}, {"step": "NH3* → NH3(g)", "rev-vdW-DF2": [1.17, 1.17, 3.5, 5.5, 6.8], "r²SCAN+rVV10": [1.29, 1.29, 2.2, 4.3, 5.8], "optB88-vdW": [1.16, 1.16, 3.6, 5.5, 6.8], "RPBE": [0.64, 0.64, 9.1, 10.1, 10.7], "log10_prefactor": 15.7}, {"step": "NH3* → NH2* + H*", "values": "as above"}], "CH2CHCH2*": [{"step": "CH2CHCH2* → CH2CHCH* + H*", "rev-vdW-DF2": [-0.13, 0.35, 10.2, 10.6, 10.9], "r²SCAN+rVV10": [-0.21, 0.31, 10.6, 10.9, 11.2], "optB88-vdW": [-0.04, 0.44, 9.2, 9.8, 10.2], "RPBE": [0.02, 0.48, 8.7, 9.4, 9.9], "bonds_at_the_saddle": "C–H 1.62 Å", "log10_prefactor": 13.7}], "CO*": [{"step": "CO* → CO(g)", "values": "as above"}, {"step": "CO* → C* + O*", "rev-vdW-DF2": [0.24, 2.0, -8.6, -5.0, -2.5], "r²SCAN+rVV10": [0.05, 2.01, -8.7, -5.1, -2.5], "optB88-vdW": [0.37, 2.13, -10.0, -6.1, -3.4], "RPBE": [0.64, 2.31, -11.9, -7.7, -4.8], "bonds_at_the_saddle": "C–O 1.87 Å", "log10_prefactor": 12.6}]}, "the_precursor_alone": {"about": "One dose and purge of the precursor on the clean face at 400 °C, in rev-vdW-DF2's simulation.", "gases_given_off_less_taken_up_per_nm2": {"H2(g)": 10, "CO(g)": 8.7, "Rh(CH2CHCH2)(CO)2(g)": -4.4, "C2H2(g)": 0.49}, "left_on_each_nm2": {"C*": 12}, "one_of_its_routes": "Rh(CH2CHCH2)(CO)2(g) → Rh(s) + 2 CO(g) + 5/2 H2(g) + 3 C*", "steps": [{"step": "Rh(CH2CHCH2)(CO)2(g) → Rh(CH2CHCH2)(CO)2*", "values": "as above"}, {"step": "Rh(CH2CHCH2)(CO)2* → Rh(CH2CHCH)(CO)2* + H*", "values": "as above"}, {"step": "Rh(CH2CHCH)(CO)2* → Rh(CO)2* + CH2CHCH*", "values": "as above"}, {"step": "Rh(CO)2* → Rh(CO)* + CO*", "values": "as above"}, {"step": "CH2CHCH* → CH2CCH* + H*", "values": "as above"}, {"step": "CH2CCH* → CHCCH* + H*", "values": "as above"}, {"step": "CHCCH* → CHC* + CH*", "values": "as above"}, {"step": "Rh(CO)* → Rh* + CO*", "values": "as above"}, {"step": "CHC* → C2* + H*", "values": "as above"}, {"step": "C2* → 2 C*", "values": "as above"}, {"step": "CO* → CO(g)", "times": "2", "values": "as above"}, {"step": "CH* → C* + H*", "values": "as above"}, {"step": "2 H* → H2*, with no saddle by assumption", "times": "5/2", "values": "as above"}, {"step": "H2* → H2(g)", "times": "5/2", "values": "as above"}, {"step": "Rh* → Rh(s)", "values": "as above"}]}, "by_thermodynamics": {"about": "Each reactant's most favourable overall reaction by itself or with the film, whatever its rate, among the calculated solids and this network's gases, by rev-vdW-DF2's free energy at 300 °C.", "Rh(CH2CHCH2)(CO)2": {"reaction": "Rh(CH2CHCH2)(CO)2(g) → Rh(s) + 11/4 C(s) + CO2(g) + 5/4 CH4(g)", "electronic energy, and free energy at 200, 300 and 400 °C with each gas at 1 bar, in eV": {"rev-vdW-DF2": [-2.98, -3.39, -3.47, -3.55], "r²SCAN+rVV10": [-3.1, -3.51, -3.59, -3.67], "optB88-vdW": [-2.92, -3.33, -3.41, -3.49], "RPBE": [-2.18, -2.58, -2.67, -2.74]}, "agreement": "The functionals agree on the sign at 300 °C, where they differ by up to 0.92 eV, or 28% of its mean size."}, "NH3": {"reaction": "NH3(g) → 3/2 H2(g) + 1/2 N2(g)", "electronic energy, and free energy at 200, 300 and 400 °C with each gas at 1 bar, in eV": {"rev-vdW-DF2": [0.84, -0.01, -0.12, -0.24], "r²SCAN+rVV10": [0.99, 0.14, 0.03, -0.09], "optB88-vdW": [0.77, -0.08, -0.19, -0.31], "RPBE": [0.8, -0.05, -0.16, -0.28]}, "agreement": "The functionals disagree on the sign at 300 °C, where they differ by up to 0.22 eV, or 176% of its mean size."}}, "decomposition_in_the_gas": {"method": "Single points in Gaussian bases in our DFT code, on PBE0-D3(BJ) structures, for the single steps that a search with the learned potential OrbMol-v2 found likeliest. Saddles have transition-state theory's rates, and bonds that break without one a ceiling, from rejoining at every collision. The rates are for 10 Pa of the vapour in 100 Pa of N2, and are forward ones alone, so less is lost where the products rejoin. Surfaces, chains and routes of several steps aren't counted, and can be far faster. Against 5 measured rates of silanes' and aluminium alkyls' eliminations at high pressure, the rates were off by a mean factor of 18.1 in ωB97M-V, 19.8 in PBE0-D3(BJ) and 86.0 in r²SCAN-D4. As free-energy barriers, in ωB97M-V, 8 differences between them of over 0.2 eV (0.68 on average) were 29% off, and 100% had the right sign. So ωB97M-V missed our pass mark (tenfold, with differences under 50% off and 85% right in sign). No transition metal's rate was checked, nor the slowing at low pressure. These rates aren't in the simulation.", "Rh(CH2CHCH2)(CO)2": {"fastest_at_400_°C": "Rh(CH2CHCH2)(CO)2 → Rh(CH2CHCH2)(CO) + CO", "log10 of a ceiling on the calculated channels' forward rate per second at 200, 300 and 400 °C": {"ωB97M-V": [-1.3, 1.8, 3.7], "PBE0-D3(BJ)": [-3.8, 0.0, 2.5], "r²SCAN-D4": [-5.3, -1.3, 1.5], "ωB97M(2)": [-3.3, 0.4, 2.8], "CCSD(T)": [-2.2, 1.2, 3.3]}}, "NH3": {"fastest_at_400_°C": "NH3 → NH2 + H", "log10 of a ceiling on the calculated channels' forward rate per second at 200, 300 and 400 °C": {"ωB97M-V": [-38.2, -29.6, -23.6], "PBE0-D3(BJ)": [-36.8, -28.6, -22.7], "r²SCAN-D4": [-36.3, -28.1, -22.3], "ωB97M(2)": [-38.4, -29.8, -23.8], "CCSD(T)": [-37.9, -29.4, -23.5]}}}}, "simulated_growth": {"about": "Simulated every 25 °C. Growth is the metal's atoms a nm² in the last cycle, and counts from 0.15. It's unlimited, as in chemical vapour deposition, if it's over 30 or if a dose of the precursor by itself still deposits over a quarter as much after 200 to 1,900 s of it, on the shared steps, which lack any traps or routes that this cycle's add. That deposit may then still be changing, by tenfold or more. What one reactant deposits otherwise is named at about that share, and etching is a net loss of the metal. Such rates assume an endless supply of gas. Self-limited growth needn't be saturated, since the cycle may clear the residues that stop a reactant by itself. A window is where growth is self-limited, the metal's share of the deposit is within 9 at.% of the film's, the precursor doesn't go on depositing with its residues, and no foreign solid is named. One is named only if it's favoured at the end of every dose (in unlimited growth, of the precursor's), among the elements and the incomplete set of compounds, nearly all binary, that were calculated. The face also has to hold over one atom a nm² of each of its foreign elements, even if only in whole ligands, so a solid may be favoured within a window too. Of several, the one that gains most for each of its atoms is named, though another may be more stable. All four functionals put every checked deposition from a halide, a carbonyl or RuO4 too far uphill, by about half of its enthalpy's mean size, so a lack of growth, or etching, may be false even where they agree.", "doubt": "The precursor's carbon has no sink in the model's main runs, so any that stays shuts the face, and limits the growth by assumption. A lack of deposition by the precursor alone, or a window's upper end, is therefore no sign that it's stable. In the other limit, if its carbon can also become graphite with no barrier, which may be too easy, the precursor alone first goes on depositing at 175 °C in rev-vdW-DF2. Only bare C atoms and chains become graphite, so any other fragments can jam the face, and delay that by over 100 K. Near or below the simulated amounts of C* and N*, DFT's layers rebuild the face or react, so their saturation is unsure, and a real face may go on reacting.", "rev-vdW-DF2": {"outcomes": {"50 to 400 °C": "no growth of Rh, with solid C favoured", "425 to 475 °C": "self-limited growth, with solid C favoured", "500 to 650 °C": "self-limited growth"}, "°C": [100, 150, 200, 250, 300, 350, 400], "Rh in a cycle": [0, 0, 0, 0, 0, 0.0091, 0.14], "Rh from the precursor alone, with no sink for its carbon": [0, 0, 0, 0, 0, 0, 0], "Rh from the precursor alone, if its residues can form solids, and its carbon graphite, with no barrier": [0, 0.024, 2.8, 18, 170, 1600, 11000], "C left in broken ligands by its first dose": [7.7, 13, 13, 13, 13, 12, 12], "at_400_°C_where_the_cycles_give_no_growth": {"left_on_each_nm2": {"C*": 12, "N*": 3.6}, "most_limiting_step": "C* + N* → CN*, in the dose and purge of NH3. Its barrier on the bare face is 2.21 eV. Made ten times faster both ways, it raises the growth a few cycles later from 0.14 to 1.4, the most of 27 tried that pile up no residue. Over the last 20 of 200 more cycles the mean growth is 1.4 with that haste, and 0.14 without."}}, "r²SCAN+rVV10": {"outcomes": {"50 to 400 °C": "no growth of Rh, with solid C favoured", "425 to 475 °C": "self-limited growth, with solid C favoured", "500 to 650 °C": "self-limited growth"}, "°C": [100, 150, 200, 250, 300, 350, 400], "Rh in a cycle": [0, 0, 0, 0, 0, 0, 0.077], "Rh from the precursor alone, with no sink for its carbon": [0.019, 0, 0, 0, 0, 0, 0], "Rh from the precursor alone, if its residues can form solids, and its carbon graphite, with no barrier": [0.0078, 0.031, 2.0, 20, 200, 1800, 13000], "C left in broken ligands by its first dose": [6.8, 12, 13, 13, 13, 13, 12], "at_400_°C_where_the_cycles_give_no_growth": {"left_on_each_nm2": {"C*": 12, "N*": 6.1}, "most_limiting_step": "C* + N* → CN*, in the dose and purge of NH3. Its barrier on the bare face is 2.33 eV. Made ten times faster both ways, it raises the growth a few cycles later from 0.077 to 0.92, the most of 23 tried that pile up no residue. Over the last 20 of 200 more cycles the mean growth is 0.92 with that haste, and 0.077 without."}}, "optB88-vdW": {"outcomes": {"50 to 400 °C": "no growth of Rh, with solid C favoured", "425 to 500 °C": "self-limited growth, with solid C favoured", "525 to 650 °C": "self-limited growth"}, "°C": [100, 150, 200, 250, 300, 350, 400], "Rh in a cycle": [0, 0, 0, 0.012, 0.014, 0.034, 0.11], "Rh from the precursor alone, with no sink for its carbon": [0, 0, 0, 0, 0, 0, 0], "Rh from the precursor alone, if its residues can form solids, and its carbon graphite, with no barrier": [0.013, 0.03, 2.2, 20, 190, 1800, 12000], "C left in broken ligands by its first dose": [9.6, 13, 13, 13, 13, 12, 12], "at_400_°C_where_the_cycles_give_no_growth": {"left_on_each_nm2": {"C*": 12, "N*": 2.0}, "most_limiting_step": "C* + N* → CN*, in the dose and purge of NH3. Its barrier on the bare face is 2.18 eV. Made ten times faster both ways, it raises the growth a few cycles later from 0.11 to 0.82, the most of 26 tried that pile up no residue. Over the last 20 of 200 more cycles the mean growth is 0.82 with that haste, and 0.11 without."}}, "RPBE": {"outcomes": {"50 to 525 °C": "no growth of Rh, with solid C favoured", "550 °C": "self-limited growth, with solid C favoured", "575 to 650 °C": "self-limited growth"}, "°C": [100, 150, 200, 250, 300, 350, 400], "Rh in a cycle": [0, 0, 0, 0, 0, 0, 0], "Rh from the precursor alone, with no sink for its carbon": [0, 0, 0, 0, 0, 0, 0], "Rh from the precursor alone, if its residues can form solids, and its carbon graphite, with no barrier": [0, 0.0057, 0.76, 11, 74, 790, 7000], "C left in broken ligands by its first dose": [11, 10, 10, 10, 9.3, 8.6, 8.4], "at_400_°C_where_the_cycles_give_no_growth": {"left_on_each_nm2": {"C*": 6.9, "N*": 0.85}, "most_limiting_step": "C* + N* → CN*, in the dose and purge of NH3. Its barrier on the bare face is 2.14 eV. Made ten times faster both ways, it raises the growth a few cycles later from 0.0017 to 0.015, the most of 26 tried that pile up no residue. Over the last 20 of 200 more cycles the mean growth is 0.015 with that haste, and 0.0017 without."}}, "rev-vdW-DF2, if every adsorbate crowds every other": {"50 to 650 °C": "no growth of Rh, with solid C favoured"}}, "one_simulated_cycle": {"about": "Cycle 4 of rev-vdW-DF2's simulation at 425 °C, on each nm². Only the largest amounts are given.", "doses": [{"dose": "Rh(CH2CHCH2)(CO)2", "gases_given_off_less_taken_up": {"H2(g)": 0.92, "CO(g)": 0.75, "N2(g)": 0.49, "Rh(CH2CHCH2)(CO)2(g)": -0.38, "C2H2(g)": 0.022}, "left_after_its_purge": {"C*": 12, "N*": 1.5}}, {"dose": "NH3", "gases_given_off_less_taken_up": {"H2(g)": 1400, "NH3(g)": -970, "N2(g)": 480, "HCN(g)": 1.1, "C2H2(g)": 0.016}, "left_after_its_purge": {"C*": 11, "N*": 2.5}}]}, "simulated_window_up_to_400_°C": {"rev-vdW-DF2": "none", "r²SCAN+rVV10": "none", "optB88-vdW": "none", "RPBE": "none", "agreement": "No functional has one.", "rev-vdW-DF2, if every adsorbate crowds every other": "none"}}